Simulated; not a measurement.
{"formula": "Pd2Ag5", "space_group": "C2/c", "property": "plasma frequency and Fermi velocity", "method": {"name": "r²SCAN", "program": "The DFT code and BoltzTraP2 26.3.1", "known_error": "In our tests on 28 metals, its plasma frequencies missed the measured ones by 13% in the median and were mostly too high, most of all in the magnets Fe and FeSn, at 1.7 and 2.6 times the measured."}, "notes": ["BoltzTraP2 interpolated the bands from 15330 irreducible k-points. The sums over the Fermi surface are at 300 K, without spin–orbit coupling. The plasma frequency is Drude's, unscreened. All electrons are taken to have one mean free path λ, which isn't calculated. Correlations that make electrons heavier are left out."], "values": {"plasma_frequency_eV": 6.16, "rms_fermi_velocity_1e5_m_per_s": 9.34, "resistivity_times_mean_free_path_1e-16_ohm_m2": 12.8, "lowest_plasma_frequency_eV": 5.66, "highest_plasma_frequency_eV": 6.7, "resistivity_times_mean_free_path_along_best_axis_1e-16_ohm_m2": 11.6, "resistivity_times_mean_free_path_along_worst_axis_1e-16_ohm_m2": 14.2}, "structure": {"cell": {"a": 12.715, "b": 4.934, "c": 7.388, "beta": 92.62}, "sites": [["Pd", "8f", 0.071, 0.1683, 0.1076], ["Ag", "4e", 0, 0.6719, 0.25], ["Ag", "8f", 0.1402, 0.3305, 0.4633], ["Ag", "8f", 0.2143, 0.1648, 0.8222]], "relaxed_in": "r²SCAN", "starting_structure": "a calculated one from the Alexandria database"}, "ground_state": {"method": "r²SCAN", "program": "dft", "energy_above_hull_meV_per_atom": 13, "magnetic_order": "none"}, "notes_on_the_results": {"notes": ["The plasma frequency is 6.70 eV along b, 6.07 at 27° from the normal to the ab plane and 5.66 at 2° from [10−1], with a root mean square of 6.16. On their own k-mesh, these sums have 0.27 states per eV and atom at the Fermi level.", "The resistivity times λ is 11.6 × 10⁻¹⁶ Ω m² along b, 13.0 at 6° from the normal to the ab plane and 14.2 at 6° from a, with a harmonic mean of 12.8.", "The remaining notes are on the crystal's structure and ground state.", "Another structure of this formula, one from Alexandria in space group C2/m, lies 12 meV per atom below the crystal."]}, "run_times": {"this_property": ["r²SCAN single point with band energies, 41 runs (14 atoms, 192 k-points): from 17 s (bands at 94 k-points) to 99 s (bands at 690 k-points) on 16 vCPUs, summing to 35 min.", "BoltzTraP2, band interpolation and Boltzmann transport, 4 runs (14 atoms, 6 bands): from 10 s (94 irreducible k-points) to 22 s (1,887 irreducible k-points) on 4 vCPUs (Intel Xeon), summing to 55 s.", "BoltzTraP2, band interpolation and Boltzmann transport, 2 runs (14 atoms, 6 bands): 77 s (5,514 irreducible k-points) and 12 min (15,330 irreducible k-points) on 32 vCPUs.", "Together these used 17 vCPU-hours."]}}